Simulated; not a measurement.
{"formula": "AlP3O9", "space_group": "P2_1/c", "property": "phonon spectrum", "method": {"name": "harmonic phonons by finite displacements in r²SCAN", "program": "The DFT code for the forces and phonopy 4.13 for the interpolation, with our own scripts for the force constants and sums", "known_error": "In our tests of r²SCAN on insulators without moments, the highest optical frequency at Γ, without any longitudinal shift, was typically 1.3% from the measured one (91 crystals) and the entropy at 298 K 1.2% (62), with nine in ten within about 6 and 4%, but one soft polar mode was 30% too low."}, "notes": ["The force constants are from frozen waves at 8 distinct wavevectors, on a superlattice that is at least 12 Å across.", "The LO–TO splitting is from Born charges and ε∞ found by perturbation theory with r²SCAN.", "The optical frequencies at Γ are without the shift of the longitudinal modes.", "The sums over the modes are given whether or not the crystal survives to each temperature, and leave out anharmonicity and thermal expansion.", "An instability between the calculated wavevectors could be missed, as could a weak one to a uniform strain.", "The Debye temperature is that of a Debye spectrum with the same mean frequency, and can lie far from the usual one, which rests on the sound waves.", "The dispersion's lines are in the reciprocal axes of the conventional cell, and run from Γ up to the wave that doubles the primitive cell. A point with * is interpolated, which is least sure for the lowest branches, and can make a real mode imaginary. At ζ = 0 the longitudinal modes have their shift for that direction. Only the lowest and the highest modes are listed, and … stands for the rest.", "Wavevectors q are in the reciprocal axes of the conventional cell.", "The remaining notes are on the crystal's structure and ground state.", "The gap in r²SCAN is typically 20 to 30% too narrow, by our tests."], "values": {"has_imaginary_modes": false, "highest_frequency_cm-1": 1381, "optical_frequencies_at_gamma_cm-1": [66, 79, 82, 90, 100, 101, 105, 110, 116, 121, 122, 130, 148, 165, 166, 178, 182, 186, 191, 196, 210, 222, 224, 239, 239, 248, 251, 256, 264, 266, 267, 270, 272, 274, 285, 286, 288, 289, 292, 298, 299, 303, 306, 307, 307, 314, 333, 335, 338, 342, 347, 353, 361, 363, 366, 368, 368, 372, 375, 376, 386, 388, 390, 393, 401, 403, 415, 419, 421, 423, 425, 427, 441, 454, 461, 483, 484, 494, 501, 506, 514, 517, 525, 528, 529, 541, 547, 550, 552, 554, 566, 568, 569, 570, 572, 584, 587, 588, 602, 618, 628, 642, 648, 656, 661, 703, 711, 729, 731, 735, 737, 761, 763, 779, 781, 800, 803, 899, 899, 952, 966, 992, 1026, 1034, 1035, 1088, 1091, 1091, 1103, 1108, 1119, 1121, 1122, 1142, 1144, 1168, 1168, 1186, 1200, 1226, 1233, 1241, 1254, 1277, 1285, 1285, 1286, 1287, 1288, 1301, 1331, 1351, 1360], "highest_longitudinal_frequency_at_gamma_cm-1": 1366, "frequencies_at_zone_boundary_cm-1": {"q = (0, 1/2, 0)": [42, 42, 54, 54, 68, 68, 92, 92, 103, 103, 115, 115, 118, 118, 141, 141, 162, 162, 172, 172, 187, 187, 210, 210, 231, 231, 239, 239, 247, 247, 258, 258, 268, 268, 271, 271, 283, 283, 285, 285, 290, 290, 296, 296, 304, 304, 312, 312, 317, 317, 341, 341, 346, 346, 355, 355, 362, 362, 368, 368, 375, 375, 386, 386, 389, 389, 392, 392, 414, 414, 420, 420, 428, 428, 434, 434, 457, 457, 487, 487, 498, 498, 515, 515, 523, 523, 530, 530, 548, 548, 553, 553, 557, 557, 568, 568, 580, 580, 592, 592, 600, 600, 626, 626, 644, 644, 660, 660, 707, 707, 730, 730, 737, 737, 762, 762, 780, 780, 804, 804, 899, 899, 967, 967, 1030, 1030, 1036, 1036, 1090, 1090, 1101, 1101, 1114, 1114, 1123, 1123, 1143, 1143, 1169, 1169, 1193, 1193, 1231, 1231, 1246, 1246, 1285, 1285, 1287, 1287, 1294, 1294, 1329, 1329, 1360, 1360], "q = (1/2, 0, 1/2)": [42, 42, 60, 60, 84, 84, 109, 109, 115, 115, 140, 140, 155, 155, 170, 170, 185, 185, 189, 189, 211, 211, 221, 221, 226, 226, 232, 232, 244, 244, 246, 246, 252, 252, 267, 267, 272, 272, 276, 276, 294, 294, 301, 301, 304, 304, 306, 306, 322, 322, 330, 330, 354, 354, 357, 357, 357, 357, 372, 372, 375, 375, 386, 386, 390, 390, 399, 399, 406, 406, 414, 414, 420, 420, 447, 447, 464, 464, 468, 468, 479, 479, 495, 495, 515, 515, 538, 538, 551, 551, 553, 553, 565, 565, 570, 570, 579, 579, 600, 600, 617, 617, 620, 620, 630, 630, 646, 646, 717, 717, 730, 730, 744, 744, 773, 773, 777, 777, 818, 818, 899, 899, 972, 972, 999, 999, 1047, 1047, 1084, 1084, 1100, 1100, 1115, 1115, 1136, 1136, 1150, 1150, 1175, 1175, 1194, 1194, 1213, 1213, 1243, 1243, 1250, 1250, 1274, 1274, 1283, 1283, 1362, 1362, 1380, 1380], "q = (1/2, 0, 0)": [44, 58, 66, 72, 82, 89, 90, 108, 111, 113, 127, 135, 137, 153, 154, 167, 171, 173, 175, 186, 202, 212, 214, 214, 224, 224, 230, 231, 235, 243, 247, 254, 258, 259, 263, 271, 274, 274, 277, 286, 296, 303, 304, 307, 307, 311, 312, 320, 321, 331, 332, 338, 343, 353, 362, 364, 366, 367, 372, 375, 376, 377, 382, 384, 388, 398, 403, 408, 408, 410, 415, 416, 419, 430, 430, 434, 452, 457, 466, 466, 466, 473, 485, 510, 518, 524, 527, 534, 535, 540, 543, 545, 564, 565, 566, 566, 579, 581, 602, 603, 605, 613, 614, 629, 638, 648, 653, 660, 714, 716, 718, 720, 748, 752, 767, 770, 782, 783, 808, 817, 898, 899, 969, 997, 998, 1002, 1049, 1064, 1084, 1085, 1093, 1093, 1119, 1121, 1130, 1132, 1146, 1152, 1174, 1174, 1191, 1198, 1210, 1219, 1241, 1241, 1244, 1251, 1270, 1287, 1288, 1298, 1342, 1365, 1373, 1380], "q = (0, 0, 1/2)": [47, 47, 81, 81, 85, 85, 96, 96, 114, 114, 124, 124, 129, 129, 142, 142, 166, 166, 187, 187, 194, 194, 205, 205, 216, 216, 227, 227, 249, 249, 260, 260, 265, 265, 271, 271, 277, 277, 283, 283, 291, 291, 296, 296, 303, 303, 308, 308, 325, 325, 327, 327, 336, 336, 343, 343, 364, 364, 370, 370, 374, 374, 381, 381, 389, 389, 397, 397, 408, 408, 416, 416, 419, 419, 443, 443, 453, 453, 500, 500, 510, 510, 525, 525, 534, 534, 536, 536, 544, 544, 550, 550, 555, 555, 566, 566, 589, 589, 593, 593, 600, 600, 627, 627, 632, 632, 652, 652, 717, 717, 726, 726, 739, 739, 763, 763, 776, 776, 802, 802, 899, 899, 972, 972, 1019, 1019, 1048, 1048, 1079, 1079, 1102, 1102, 1114, 1114, 1129, 1129, 1142, 1142, 1179, 1179, 1201, 1201, 1228, 1228, 1251, 1251, 1275, 1275, 1286, 1286, 1288, 1288, 1339, 1339, 1350, 1350], "q = (1/2, 1/2, 1/2)": [50, 50, 57, 57, 85, 85, 113, 113, 118, 118, 137, 137, 145, 145, 166, 166, 186, 186, 196, 196, 212, 212, 217, 217, 228, 228, 233, 233, 239, 239, 248, 248, 260, 260, 262, 262, 273, 273, 283, 283, 285, 285, 302, 302, 303, 303, 313, 313, 319, 319, 325, 325, 356, 356, 358, 358, 362, 362, 366, 366, 373, 373, 387, 387, 392, 392, 398, 398, 404, 404, 418, 418, 421, 421, 445, 445, 467, 467, 470, 470, 476, 476, 490, 490, 526, 526, 530, 530, 547, 547, 561, 561, 563, 563, 570, 570, 576, 576, 600, 600, 618, 618, 620, 620, 632, 632, 645, 645, 717, 717, 730, 730, 744, 744, 771, 771, 779, 779, 818, 818, 899, 899, 971, 971, 999, 999, 1047, 1047, 1085, 1085, 1099, 1099, 1115, 1115, 1136, 1136, 1150, 1150, 1175, 1175, 1194, 1194, 1213, 1213, 1243, 1243, 1249, 1249, 1275, 1275, 1282, 1282, 1362, 1362, 1380, 1380], "q = (1/2, 1/2, 0)": [54, 54, 63, 63, 85, 85, 88, 88, 116, 116, 140, 140, 148, 148, 163, 163, 171, 171, 188, 188, 197, 197, 215, 215, 220, 220, 234, 234, 241, 241, 249, 249, 254, 254, 265, 265, 277, 277, 288, 288, 294, 294, 303, 303, 311, 311, 317, 317, 329, 329, 331, 331, 350, 350, 366, 366, 370, 370, 374, 374, 376, 376, 381, 381, 390, 390, 404, 404, 410, 410, 415, 415, 423, 423, 434, 434, 454, 454, 464, 464, 472, 472, 499, 499, 516, 516, 531, 531, 541, 541, 553, 553, 556, 556, 566, 566, 582, 582, 596, 596, 614, 614, 624, 624, 643, 643, 656, 656, 716, 716, 718, 718, 750, 750, 769, 769, 782, 782, 813, 813, 898, 898, 984, 984, 998, 998, 1057, 1057, 1084, 1084, 1093, 1093, 1120, 1120, 1131, 1131, 1149, 1149, 1174, 1174, 1194, 1194, 1215, 1215, 1242, 1242, 1246, 1246, 1277, 1277, 1293, 1293, 1354, 1354, 1378, 1378], "q = (0, 1/2, 1/2)": [55, 55, 66, 66, 92, 92, 103, 103, 110, 110, 125, 125, 127, 127, 141, 141, 172, 172, 184, 184, 186, 186, 208, 208, 222, 222, 223, 223, 253, 253, 255, 255, 266, 266, 267, 267, 278, 278, 283, 283, 292, 292, 294, 294, 305, 305, 311, 311, 324, 324, 326, 326, 339, 339, 340, 340, 361, 361, 365, 365, 377, 377, 387, 387, 391, 391, 392, 392, 409, 409, 419, 419, 419, 419, 441, 441, 451, 451, 506, 506, 506, 506, 523, 523, 536, 536, 537, 537, 543, 543, 554, 554, 556, 556, 559, 559, 586, 586, 594, 594, 605, 605, 624, 624, 634, 634, 651, 651, 717, 717, 726, 726, 740, 740, 763, 763, 776, 776, 802, 802, 899, 899, 971, 971, 1026, 1026, 1042, 1042, 1081, 1081, 1100, 1100, 1117, 1117, 1127, 1127, 1142, 1142, 1179, 1179, 1200, 1200, 1226, 1226, 1253, 1253, 1275, 1275, 1286, 1286, 1288, 1288, 1339, 1339, 1350, 1350]}, "dispersion_cm-1": {"(ζ, 0, 0)": {"ζ = 0": [0, 0, 0, 66, 79, 81, 89, 100, 101, 105, 111, 116, 121, 122, 130, 148, 165, "…", 1301, 1318, 1351, 1352, 1360], "ζ = 1/4*": [54, 57, 62, 65, 81, 87, 96, 100, 106, 109, 114, 120, 129, 129, 159, "…", 1299, 1336, 1360, 1365, 1371], "ζ = 1/2": [44, 58, 66, 72, 82, 89, 90, 107, 111, 113, 127, 135, 137, 153, 154, "…", 1298, 1342, 1365, 1373, 1380]}, "(0, ζ, 0)": {"ζ = 0": [0, 0, 0, 66, 80, 81, 89, 100, 101, 105, 110, 116, 121, 122, 130, 148, 165, "…", 1301, 1327, 1331, 1360, 1360], "ζ = 1/4*": [21, 28, 36, 59, 73, 82, 91, 96, 102, 107, 107, 113, 121, 124, 131, 147, "…", 1299, 1327, 1330, 1360, 1360], "ζ = 1/2": [42, 42, 54, 54, 68, 68, 92, 92, 103, 103, 115, 115, 118, 118, 141, 141, 162, 162, 172, 172, 187, 187, 210, 210, 231, 231, 239, 239, 247, 247, "…", 1285, 1285, 1287, 1287, 1294, 1294, 1329, 1329, 1360, 1360]}, "(0, 0, ζ)": {"ζ = 0": [0, 0, 0, 66, 79, 81, 89, 100, 101, 105, 110, 116, 121, 122, 130, 148, 165, "…", 1301, 1312, 1340, 1351, 1360], "ζ = 1/4*": [44, 45, 50, 67, 72, 75, 98, 101, 105, 108, 113, 114, 133, 138, 143, "…", 1288, 1325, 1344, 1349, 1356], "ζ = 1/2": [47, 47, 81, 81, 85, 85, 96, 96, 114, 114, 124, 124, 129, 129, 142, 142, 166, 166, 187, 187, 194, 194, 205, 205, 216, 216, 227, 227, 249, 249, "…", 1275, 1275, 1286, 1286, 1288, 1288, 1339, 1339, 1350, 1350]}}, "density_of_states": {"bin_width_cm-1": 100, "percent_of_modes": [5, 9, 14, 15, 9, 12, 5, 6, 3, 2, 4, 7, 7, 3]}, "mean_frequency_cm-1": 571, "mean_frequency_by_element_cm-1": {"Al": 419, "P": 657, "O": 559}, "debye_temperature_of_the_mean_frequency_K": 1095, "widest_gap_cm-1": 79, "branch_groups": [{"branches": 108, "range_cm-1": [0, 663], "kinetic_energy_percent": {"O": 71, "P": 18, "Al": 11}}, {"branches": 6, "range_cm-1": [703, 752], "kinetic_energy_percent": {"O": 50, "P": 47}}, {"branches": 4, "range_cm-1": [761, 783], "kinetic_energy_percent": {"P": 58, "O": 41}}, {"branches": 2, "range_cm-1": [800, 819], "kinetic_energy_percent": {"P": 72, "O": 28}}, {"branches": 2, "range_cm-1": [898, 899], "kinetic_energy_percent": {"O": 85, "P": 15}}, {"branches": 6, "range_cm-1": [952, 1067], "kinetic_energy_percent": {"O": 78, "P": 21}}, {"branches": 10, "range_cm-1": [1073, 1152], "kinetic_energy_percent": {"O": 82, "P": 17}}, {"branches": 6, "range_cm-1": [1168, 1233], "kinetic_energy_percent": {"O": 75, "P": 25}}, {"branches": 8, "range_cm-1": [1241, 1301], "kinetic_energy_percent": {"O": 57, "P": 43}}, {"branches": 4, "range_cm-1": [1312, 1381], "kinetic_energy_percent": {"O": 58, "P": 42}}], "zero_point_energy_meV_per_atom": 106.1, "vibrational_free_energy_meV_per_atom": {"50 K": 106, "100 K": 105, "200 K": 100, "298 K": 89, "600 K": 27, "1000 K": -105}, "vibrational_entropy_J_per_K_mol_atoms": {"50 K": 0.8, "100 K": 2.8, "200 K": 8.1, "298 K": 13.2, "600 K": 25.7, "1000 K": 37.0}, "isochoric_heat_capacity_J_per_K_mol_atoms": {"50 K": 1.6, "100 K": 4.8, "200 K": 10.8, "298 K": 14.7, "600 K": 20.7, "1000 K": 23.1}, "isochoric_specific_heat_at_298_K_J_per_g_K": 0.726, "mean_on_site_force_constant_N_per_m": {"Al": 320, "P": 1077, "O": 425}, "rms_displacement_along_one_axis_at_298_K_Å": {"Al": 0.071, "P": 0.073, "O": 0.099}, "rms_displacement_along_one_axis_at_0_K_Å": {"Al": 0.044, "P": 0.04, "O": 0.058}, "rms_displacement_by_axis_at_298_K_Å": {"Al": {"a": 0.069, "b": 0.072, "c": 0.07}, "P": {"a": 0.075, "b": 0.072, "c": 0.071}, "O": {"a": 0.1, "b": 0.098, "c": 0.097}}}, "structure": {"cell": {"a": 6.108, "b": 15.115, "c": 8.218, "beta": 105.13}, "sites": [["Al", "4e", 0.1149, 0.1381, 0.3768], ["P", "4e", 0.1451, 0.0443, 0.718], ["P", "4e", 0.2013, 0.1627, 0.017], ["P", "4e", 0.4154, 0.6128, 0.2096], ["O", "4e", 0.0548, 0.0151, 0.3395], ["O", "4e", 0.0655, 0.1542, 0.142], ["O", "4e", 0.1497, 0.0764, 0.9024], ["O", "4e", 0.1652, 0.1216, 0.6111], ["O", "4e", 0.1746, 0.2416, 0.9076], ["O", "4e", 0.1945, 0.6581, 0.1447], ["O", "4e", 0.3743, 0.5121, 0.2536], ["O", "4e", 0.4226, 0.1148, 0.3972], ["O", "4e", 0.4656, 0.1523, 0.1084]], "relaxed_in": "r²SCAN", "starting_structure": "a measured one from the Crystallography Open Database"}, "ground_state": {"method": "r²SCAN", "program": "dft", "energy_above_hull_meV_per_atom": 0, "magnetic_order": "none"}, "notes_on_the_results": {"notes": ["The zone's boundary is listed only where a wave doubles the cell. The softest mode there has 56% of its kinetic energy on O, 34% on P and 10% on Al, and moves the atoms mostly along a. O moves furthest."]}, "run_times": {"this_property": ["r²SCAN single point, 354 runs: from 15 s (52 atoms, 24 k-points) to 73 s (104 atoms, 12 k-points) on 16 vCPUs, summing to 3.7 h.", "r²SCAN DFPT permittivity and Born charges with their ground state (52 atoms, 12 k-points, further k-points of its own for the field's response): 44 s on 16 vCPUs (AMD EPYC).", "phonopy, phonon spectrum and thermal properties from given force constants (52 atoms): 14 s on 4 vCPUs (AMD EPYC).", "phonopy, phonon density of states from given force constants (52 atoms): 4 s on 4 vCPUs (AMD EPYC).", "phonopy, phonon dispersion from given force constants (52 atoms): 2 s on 4 vCPUs (AMD EPYC).", "Together these used 60 vCPU-hours."]}}